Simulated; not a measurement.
{"formula": "CsRbHfO3", "space_group": "C2/c", "property": "Bader charges", "method": {"name": "r²SCAN, with Bader's analysis of the density", "program": "our DFT code", "known_error": "In our tests on over 100 crystals, our DFT code's and VASP's mean charges of an element differed by 0.01 e in the median, and by about 0.3 e at most, in perchlorates, where our DFT code's match a calculation with all the electrons."}, "notes": ["A Bader charge is not an oxidation state: in a salt it's usually smaller, and in an alloy it also counts how the atoms share the space.", "Our own script averages the atoms' charges, and gives any maximum of the density on a bond between two like atoms of a non-metal or metalloid to those atoms.", "The values leave out spin–orbit coupling.", "The remaining notes are on the crystal's structure and ground state.", "The gap in r²SCAN is typically 20 to 30% too narrow, by our tests."], "caution": "The crystal's structure or ground state is in some doubt; see the notes after the results.", "values": {"mean_charges_e": {"Cs": 0.84, "Rb": 0.83, "Hf": 2.54, "O": -1.4}, "mean_basin_volumes_Å3": {"Cs": 36.4, "Rb": 24.6, "Hf": 11.7, "O": 18.2}}, "structure": {"cell": {"a": 6.67, "b": 12.977, "c": 5.917, "beta": 95.64}, "sites": [["Cs", "4e", 0, 0.2511, 0.25], ["Rb", "4e", 0, 0.5873, 0.25], ["Hf", "4e", 0, 0.9515, 0.25], ["O", "4e", 0, 0.8035, 0.25], ["O", "8f", 0.1941, 0.0175, 0.4985]], "relaxed_in": "r²SCAN", "starting_structure": "a calculated one from the Alexandria database"}, "ground_state": {"method": "r²SCAN", "program": "our DFT code", "energy_above_hull_meV_per_atom": 19, "magnetic_order": "none"}, "notes_on_the_results": {"notes": ["The remaining notes are on the crystal's structure and ground state.", "The crystal lies 19 meV per atom above another structure of this formula, one from our own calculations in space group P2_1/m."]}, "run_times": {"this_property": ["Our DFT code, r²SCAN single point with Bader charges (12 atoms, 160 k-points): 45 s on 4 vCPUs (Intel Xeon)."]}}